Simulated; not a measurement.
{"formula": "CaY2ZrO6", "space_group": "R3", "property": "infrared spectrum", "method": {"name": "r²SCAN, from the harmonic vibrations at Γ and the Born charges", "program": "dft", "known_error": "In our tests of r²SCAN on 200 measured infrared and Raman lines of 41 crystals, half of the frequencies were within 1.6% and nine in ten within 7%, soft ones worst, but no intensity was compared with a measurement."}, "notes": ["By symmetry, the optical modes are 9A + 9E, seen in both Raman and infrared spectra.", "Only a few kinds of bond are examined in naming a mode's motion, so it may also stretch others.", "The lines are at their harmonic, transverse frequencies. Stability away from Γ wasn't calculated. Intensities are areas, averaged over directions and for a mole of the formula as it's written. A relative one has the largest as 100. Brackets give the direction of the field that is absorbed. Only the main shares of the kinetic energy are given.", "The remaining notes are on the crystal's structure and ground state.", "The gap in r²SCAN is typically 20 to 30% too narrow, by our tests."], "values": {"infrared_active_lines": 18, "strongest_line_cm-1": 309, "its_intensity_km_per_mol": 2513, "total_intensity_km_per_mol": 9460, "highest_polar_longitudinal_frequency_cm-1": 658, "lines": [{"frequency_cm-1": 153, "symmetry": "A (∥ c)", "relative_intensity": 0, "raman_active": true, "kinetic_energy": "Y 66%, Zr 21%"}, {"frequency_cm-1": 188, "symmetry": "E (⊥ c)", "relative_intensity": 0, "raman_active": true, "kinetic_energy": "Y 76%, Zr 18%"}, {"frequency_cm-1": 219, "symmetry": "A (∥ c)", "relative_intensity": 1, "raman_active": true, "kinetic_energy": "Y 45%, Ca 40%"}, {"frequency_cm-1": 229, "symmetry": "E (⊥ c)", "relative_intensity": 4, "raman_active": true, "kinetic_energy": "Y 39%, Ca 28%, Zr 18%"}, {"frequency_cm-1": 245, "symmetry": "A (∥ c)", "relative_intensity": 47, "raman_active": true, "kinetic_energy": "O 47%, Ca 28%, Y 25%"}, {"frequency_cm-1": 253, "symmetry": "E (⊥ c)", "relative_intensity": 19, "raman_active": true, "kinetic_energy": "O 62%, Y 17%, Ca 15%"}, {"frequency_cm-1": 275, "symmetry": "E (⊥ c)", "relative_intensity": 11, "raman_active": true, "kinetic_energy": "O 42%, Ca 37%"}, {"frequency_cm-1": 309, "symmetry": "E (⊥ c)", "relative_intensity": 100, "raman_active": true, "kinetic_energy": "O 76%, Zr 17%"}, {"frequency_cm-1": 312, "symmetry": "A (∥ c)", "relative_intensity": 15, "raman_active": true, "kinetic_energy": "O 47%, Zr 32%"}, {"frequency_cm-1": 325, "symmetry": "A (∥ c)", "relative_intensity": 1, "raman_active": true, "kinetic_energy": "O 86%"}, {"frequency_cm-1": 376, "symmetry": "E (⊥ c)", "relative_intensity": 79, "raman_active": true, "kinetic_energy": "O 91%", "motion": "stretches Y–O"}, {"frequency_cm-1": 386, "symmetry": "A (∥ c)", "relative_intensity": 34, "raman_active": true, "kinetic_energy": "O 94%", "motion": "stretches Y–O"}, {"frequency_cm-1": 412, "symmetry": "E (⊥ c)", "relative_intensity": 27, "raman_active": true, "kinetic_energy": "O 93%"}, {"frequency_cm-1": 440, "symmetry": "A (∥ c)", "relative_intensity": 12, "raman_active": true, "kinetic_energy": "O 97%", "motion": "stretches Zr–O"}, {"frequency_cm-1": 462, "symmetry": "E (⊥ c)", "relative_intensity": 19, "raman_active": true, "kinetic_energy": "O 96%"}, {"frequency_cm-1": 496, "symmetry": "E (⊥ c)", "relative_intensity": 4, "raman_active": true, "kinetic_energy": "O 98%", "motion": "stretches Y–O"}, {"frequency_cm-1": 583, "symmetry": "A (∥ c)", "relative_intensity": 0, "raman_active": true, "kinetic_energy": "O 100%", "motion": "stretches Y–O"}, {"frequency_cm-1": 631, "symmetry": "A (∥ c)", "relative_intensity": 0, "raman_active": true, "kinetic_energy": "O 100%", "motion": "stretches Zr–O"}]}, "structure": {"cell": {"a": 5.707, "c": 14.949}, "sites": [["Ca", "3a", 0, 0, 0], ["Y", "3a", 0, 0, 0.2188], ["Y", "3a", 0, 0, 0.7207], ["Zr", "3a", 0, 0, 0.5086], ["O", "9b", 0.01, 0.3697, 0.7807], ["O", "9b", 0.0586, 0.6748, 0.2741]], "relaxed_in": "r²SCAN", "starting_structure": "a calculated one from the Alexandria database"}, "ground_state": {"method": "r²SCAN", "program": "dft", "energy_above_hull_meV_per_atom": 43, "magnetic_order": "none"}, "notes_on_the_results": {"notes": ["The Born charges, as means over directions and each element's atoms, are 2.51 for Ca, 3.80 for Y, 4.83 for Zr and −2.49 for O. A line's dipole needn't follow from the mean Born charges, since their principal values run from −3.47 to −1.56 for O."]}, "run_times": {"this_property": ["r²SCAN DFPT Γ-point phonons, permittivity and Born charges with their ground state (10 atoms, 4×4×4 k-mesh, further k-points of its own for the field's response): 19 s on 16 vCPUs (AMD EPYC)."]}}